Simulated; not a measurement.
{"formula": "Ag2AsSe5", "space_group": "P1", "property": "electric field gradients and quadrupole couplings", "method": {"name": "r²SCAN+rVV10", "program": "dft", "known_error": "In our tests on 74 crystals, 83 quadrupole couplings of various elements lay typically 10% from the measured ones, and within 25% four times in five, though small ones can be far off."}, "notes": ["The gradients are for atoms at rest. Vzz is the tensor's principal value of largest size. A coupling is the size of eQVzz/h, for the isotope's tabulated quadrupole moment Q (Stone, IAEA, INDC(NDS)-0833, 2021). A site's number counts its element's sites in the structure's order."], "caution": "Some of these results are doubtful; see the notes after them.", "values": {"sites": {"Ag1": {"Vzz_1e21_V_per_m2": -8.35, "asymmetry": 0.68}, "Ag2": {"Vzz_1e21_V_per_m2": 3.36, "asymmetry": 0.42}, "As": {"Vzz_1e21_V_per_m2": -15.2, "asymmetry": 0.32, "Vzz_axis": "at 41° to its shortest bond (to Se)", "isotope": "75As", "quadrupole_coupling_size_MHz": 114, "highest_NQR_line_MHz": 58.1}, "Se1": {"Vzz_1e21_V_per_m2": 46.2, "asymmetry": 0.54}, "Se2": {"Vzz_1e21_V_per_m2": 42.7, "asymmetry": 0.18}, "Se3": {"Vzz_1e21_V_per_m2": -34.2, "asymmetry": 0.91}, "Se4": {"Vzz_1e21_V_per_m2": -36.8, "asymmetry": 1.0}, "Se5": {"Vzz_1e21_V_per_m2": 32.6, "asymmetry": 0.24}}}, "structure": {"cell": {"a": 5.564, "b": 6.197, "c": 7.408, "alpha": 64.46, "beta": 71.89, "gamma": 79.84}, "sites": [["Ag", "1a", 0, 0, 0], ["Ag", "1a", 0.4497, 0.4781, 0.3789], ["As", "1a", 0.5155, 0.5691, 0.9369], ["Se", "1a", 0.0416, 0.2472, 0.6142], ["Se", "1a", 0.1848, 0.9043, 0.3044], ["Se", "1a", 0.5283, 0.1459, 0.1895], ["Se", "1a", 0.7124, 0.5371, 0.5994], ["Se", "1a", 0.868, 0.574, 0.0458]], "relaxed_in": "r²SCAN+rVV10", "starting_structure": "a calculated one from the Alexandria database"}, "ground_state": {"method": "r²SCAN+rVV10", "program": "dft", "energy_above_hull_meV_per_atom": 148, "magnetic_order": "none"}, "notes_on_the_results": {"notes": ["By Löwdin's projections, As's p orbital along the axis of Vzz holds 1.12 electrons, and the two across it 0.90 each on average. These counts move charge from anions to cations, so they compare only between sites with like neighbours, and to about 0.03 electron. In our tests such counts followed large changes of a gradient, but not always those of about 10%.", "At Ag1, Ag2, Se1, Se2, Se3, Se4 and Se5, a coarser mesh of k-points may change the gradient by up to a quarter, or by 0.04 × 10²¹ V/m² where it is small.", "Where the asymmetry is near 1, Vzz's sign and axis say little."]}, "run_times": {"this_property": ["r²SCAN+rVV10 single point with electric field gradients, 2 runs (8 atoms): 53 s (936 k-points) and 1.7 min (1,950 k-points) on 16 vCPUs (AMD EPYC).", "r²SCAN+rVV10 single point (8 atoms, 432 k-points): 44 s on 16 vCPUs (AMD EPYC).", "Together these used 53 vCPU-minutes."]}}